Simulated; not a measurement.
{"formula": "La3As2Te", "space_group": "P-3m1", "property": "relaxed structure and formation energy", "method": {"name": "r²SCAN+rVV10", "program": "dft", "known_error": "On compounds with a large volume per atom in our tests, it missed measured formation enthalpies by 0.06 eV per atom and volumes by 1.7% on average. Its competing phases and elements may have used one too. Put on one zero, their energies agreed within 0.13 meV per atom in nine of ten, but about one magnetic run in fifty ended in another state."}, "notes": ["A learned potential took the relaxation's first steps, and DFT finished it. No distortion of lower symmetry was looked for, except any that an order of spins or orbitals brings, so the crystal may be unstable against one.", "The values with spin–orbit coupling rest on a further run, with no atom moved. All the others leave it out.", "The hull is built from a list of measured and predicted phases of these elements, in the same method. Most of those were relaxed by a learned potential and then loosely by DFT, which in a few left the potential's cell as it was.", "The states at the Fermi level are averaged over about 0.1 eV.", "A label such as La1 counts that element's sites, in the structure's order.", "The formation energy is relative to double hcp La, grey As and trigonal Te.", "Our list of phases has no other structure of this formula, so none was compared."], "structure": {"cell": {"a": 4.409, "c": 10.979}, "sites": [["La", "1a", 0, 0, 0], ["La", "2d", "1/3", "2/3", 0.3095], ["As", "2d", "1/3", "2/3", 0.8377], ["Te", "1b", 0, 0, 0.5]], "relaxed_in": "r²SCAN+rVV10", "before_relaxation": {"source": "a calculated one from the Open Quantum Materials Database", "space_group": "P-3m1", "cell": {"a": 4.418, "c": 11.021}, "sites": [["La", "1a", 0, 0, 0], ["La", "2d", "1/3", "2/3", 0.3082], ["As", "2d", "1/3", "2/3", 0.8391], ["Te", "1b", 0, 0, 0.5]]}}, "values": {"formation_energy_eV_per_atom": -1.896, "energy_above_hull_meV_per_atom": 0, "cohesive_energy_eV_per_atom": 5.45, "band_gap_eV": 0.0, "states_at_fermi_level_per_eV_per_atom": 0.28, "unenhanced_sommerfeld_coefficient_mJ_per_K2_per_mol_of_atoms": 0.66, "density_g_per_cm3": 6.24, "volume_Å3_per_atom": 30.81, "magnetic_order": "none", "formation_energy_with_spin_orbit_eV_per_atom": -1.896, "band_gap_with_spin_orbit_eV": 0.0, "states_at_fermi_level_with_spin_orbit_per_eV_per_atom": 0.28, "dimensions_of_bonding": 3, "is_polar": false, "nearest_neighbours_Å": {"La–As": 3.02, "La–Te": 3.29}, "neighbours": {"La1": "6 As at 3.11 Å [LaAs₆ octahedron]", "La2": "3 As at 3.02 Å and 3 Te at 3.29 Å [LaAs₃Te₃ octahedron, angles 84 to 94°]", "As": "6 La (3 at 3.02 and 3 at 3.11 Å)", "Te": "6 La at 3.29 Å"}, "lowest_mixture_of_other_formulas": [{"formula": "La5As4Te", "space_group": "C2/m", "share_of_atoms": 0.556, "formation_energy_eV_per_atom": -1.876, "structure_is_by_analogy": true}, {"formula": "La2AsTe", "space_group": "R-3m", "share_of_atoms": 0.444, "formation_energy_eV_per_atom": -1.906, "structure_is_from": "Alexandria"}], "energy_above_that_mixture_meV_per_atom": -7}, "notes_on_the_results": {"notes": ["Through its 6 As, La1 shares edges with 12 La, and corners with 6 La (La–As–La 177°). Through its 3 As and 3 Te, La2 shares edges with 12 La, and corners with 6 La (La–As/Te–La 177 to 180°).", "The relaxed crystal is itself among the listed phases, one from OQMD.", "No lower state came from starting with parallel spins."]}, "run_times": {"relaxation_and_ground_state": ["The learned potential PET-MAD, first guess at the structure, which DFT may not use (6 atoms): 12 s on 4 vCPUs (Intel Xeon).", "r²SCAN+rVV10 single point, 5 runs (6 atoms): from 8 s (243 k-points, light settings) to 20 s (605 k-points) on 4 vCPUs, summing to 66 s.", "r²SCAN+rVV10 relaxation (6 atoms, 243 k-points, 5 steps): 10 s on 16 vCPUs (AMD EPYC).", "r²SCAN+rVV10 single point with band energies (6 atoms, 243 k-points, bands at 139 k-points): 9 s on 16 vCPUs (AMD EPYC).", "r²SCAN+rVV10 single point with density of states (6 atoms, 144 k-points, 1,152-point k-mesh for the density of states): 7 s on 16 vCPUs (AMD EPYC).", "r²SCAN+rVV10+SOC single point with density of states (6 atoms, 144 k-points, 1,152-point k-mesh for the density of states): 21 s on 16 vCPUs (AMD EPYC).", "Together these used 18 vCPU-minutes."]}}